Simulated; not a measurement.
{"formula": "Ti2Ga", "space_group": "P6_3/mmc", "property": "relaxed structure and formation energy", "method": {"name": "r²SCAN", "program": "dft", "known_error": "On alloys and other crystals with few anions or none in our tests, it missed measured formation enthalpies by 0.05 eV per atom and volumes by 1.5% on average."}, "notes": ["A learned potential took the relaxation's first steps, and DFT finished it. No distortion of lower symmetry was looked for, except any that an order of spins or orbitals brings, so the crystal may be unstable against one.", "The hull is built from a list of measured and predicted phases of these elements, in the same method. Most of those were relaxed by a learned potential and then loosely by DFT, which in a few left the potential's cell as it was.", "In our tests the cohesive energies of 22 transition metals missed by 0.4 eV per atom on average, and a compound carries its elements' errors in proportion.", "The states at the Fermi level are averaged over about 0.1 eV.", "A label such as Ti1 counts that element's sites, in the structure's order.", "The formation energy is relative to ω-Ti (lower in r²SCAN than its usual form) and α-Ga.", "r²SCAN can give a metal moments that are too large, or that the real one lacks, and can choose the wrong order."], "caution": "Some of these results are doubtful; see the notes after them.", "values": {"formation_energy_eV_per_atom": -0.46, "energy_above_hull_meV_per_atom": 0, "cohesive_energy_eV_per_atom": 4.53, "band_gap_eV": 0.0, "states_at_fermi_level_per_eV_per_atom": 0.7, "unenhanced_sommerfeld_coefficient_mJ_per_K2_per_mol_of_atoms": 1.66, "density_g_per_cm3": 5.68, "volume_Å3_per_atom": 16.11, "magnetic_order": "ferromagnetic", "kind_of_order_is_decided_in_this_method": true, "net_moment_μB_per_formula_unit": 0.74, "dimensions_of_bonding": 3, "is_polar": false, "nearest_neighbours_Å": {"Ti–Ga": 2.61, "Ti–Ti": 2.73}, "neighbours": {"Ti1": "8 Ti (2 at 2.73 and 6 at 2.95 Å) and 6 Ga at 2.95 Å", "Ti2": "5 Ga (3 at 2.61 and 2 at 2.73 Å) and 6 Ti at 2.95 Å", "Ga": "11 Ti (3 at 2.61, 2 at 2.73 and 6 at 2.95 Å)"}, "shortest_distances_of_other_pairs_Å": {"Ga–Ga": 3.78}, "lowest_mixture_of_other_formulas": [{"formula": "Ti5Ga3", "space_group": "I4/mcm", "share_of_atoms": 0.667, "formation_energy_eV_per_atom": -0.507, "structure_is_from": "the Materials Project"}, {"formula": "Ti3Ga", "space_group": "P6_3/mmc", "share_of_atoms": 0.333, "formation_energy_eV_per_atom": -0.346, "structure_is_from": "the Materials Project"}], "energy_above_that_mixture_meV_per_atom": -6}, "measured": ["Measured at an unlisted temperature: a = 4.510 Å and c = 5.500 Å (Poroshkovaya Metallurgiya, page 90, 1983; COD 1522382). The relaxed volume is 0.2% smaller.", "The measured enthalpy of formation is −0.404 ± 0.015 eV per atom, by high-temperature direct synthesis calorimetry, taken here to be of the form with space group P6_3/mmc (Meschel and Kleppa, Journal of Alloys and Compounds, 1999).", "A measured enthalpy of formation is usually for about 298 K, and from the elements in their standard states. It includes zero-point motion and the heat that the compound and its elements take up from 0 K, which a calculated formation energy leaves out.", "Measured: formation enthalpy -117 kJ/mol (give or take 0.015, by high-temperature direct synthesis calorimetry).", "Measured: formation enthalpy -117 kJ/mol (powder, 298 K, direct synthesis calorimetry).", "Measured: volume 16.15 Å³/atom (diffraction)."], "structure": {"cell": {"a": 4.519, "c": 5.467}, "sites": [["Ti", "2a", 0, 0, 0], ["Ti", "2c", "1/3", "2/3", 0.25], ["Ga", "2d", "1/3", "2/3", 0.75]], "relaxed_in": "r²SCAN", "before_relaxation": {"source": "a measured one from the Crystallography Open Database", "space_group": "P6_3/mmc", "cell": {"a": 4.51, "c": 5.5}, "sites": [["Ti", "2a", 0, 0, 0], ["Ti", "2c", "1/3", "2/3", 0.25], ["Ga", "2d", "1/3", "2/3", 0.75]]}}, "notes_on_the_results": {"notes": ["Learned potentials relaxed some other structures of this formula and put them higher, and DFT didn't calculate them. The nearest is in space group I4/mcm, and is estimated to lie about 85 meV per atom higher.", "The relaxed crystal is itself among the listed phases, one from the Materials Project, and the Materials Project or the COD lists a sample in its space group.", "In its magnetic order, a distortion shifts atoms by up to 0.06 Å, which is averaged out in the structure that is given."]}, "run_times": {"relaxation_and_ground_state": ["r²SCAN single point, 17 runs: from 6 s (6 atoms, 700 k-points, light settings) to 2.8 min (12 atoms, 243 k-points, spin-polarised, light settings) on 4 vCPUs, summing to 14 min.", "r²SCAN single point, 9 runs (spin-polarised): from 20 s (12 atoms, 350 k-points, light settings) to 98 s (24 atoms, 252 k-points) on 16 vCPUs, summing to 6.8 min.", "r²SCAN relaxation (6 atoms, 448 k-points, 4 steps): 21 s on 4 vCPUs (Intel Xeon).", "r²SCAN relaxation, 4 runs (spin-polarised): from 20 s (6 atoms, 448 k-points, 6 steps) to 4.0 min (24 atoms, 96 k-points, 6 steps) on 16 vCPUs, summing to 9.1 min.", "r²SCAN single point with band energies (6 atoms, 972 k-points, bands at 231 k-points, spin-polarised): 14 s on 16 vCPUs (AMD EPYC).", "Together these used 5.2 vCPU-hours."]}}